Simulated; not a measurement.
{"formula": "Mn2Rh3Sn", "space_group": "Cmmm", "property": "magnetic ground state among collinear orders", "method": {"name": "r²SCAN", "program": "dft", "known_error": "On metals of V to Ni other than oxides and halides in our tests, it told rightly whether a magnet has a net moment or is an antiferromagnet in 82 of 96, made strong magnets' net moments 14% too large on average, and gave moments to 13 of 22 that have no magnetic order. Its competing phases and elements may have used any of our builds. Put on one zero, their energies agreed within 0.13 meV per atom in nine of ten, but about one magnetic run in fifty ended in another state."}, "notes": ["The moments are spins alone, and a site's is that within a sphere whose radius is about 0.4 of its atom's shortest bond.", "A label such as Mn1 counts that element's sites, in the structure's order.", "The values with spin–orbit coupling rest on a further run, with no atom moved and the spins started along c. All the others leave it out.", "The polarisation is averaged over about 0.1 eV.", "Moments that are too large can reverse the polarisation's sign, as they do in iron.", "In our tests r²SCAN made most magnetic metals' net moments too large, a few by over half. A weak moment can be several times too large, and even a large one may not be real.", "r²SCAN's large moments on Mn made several metals' volumes over 5% too large in our tests."], "caution": "Some of these results are doubtful; see the notes after them.", "structure": {"cell": {"a": 4.388, "b": 13.196, "c": 6.174}, "sites": [["Mn", "2a", 0, 0, 0], ["Mn", "2d", 0, 0, 0.5], ["Mn", "4i", 0, 0.3331, 0], ["Rh", "4l", 0, 0.5, 0.2418], ["Rh", "8n", 0, 0.1672, 0.2474], ["Sn", "4j", 0, 0.3394, 0.5]], "relaxed_in": "r²SCAN", "starting_structure": "a calculated one from the Alexandria database"}, "values": {"magnetic_order": "ferromagnetic", "kind_of_order_is_decided_in_this_method": true, "net_moment_μB_per_formula_unit": 9.34, "magnetisation_T": 1.22, "site_moments_μB": {"Mn1": 4.01, "Mn2": 4.02, "Mn3": 3.97, "Rh1": 0.5, "Rh2": 0.45}, "spin_polarisation_at_fermi_level_percent": 16, "with_spin_orbit": {"sizes_of_spin_moments_μB": {"Mn": 4.01, "Rh": 0.47}, "net_spin_moment_μB_per_formula_unit": 9.41}, "without_it_on_the_same_k_points": {"sizes_of_spin_moments_μB": {"Mn": 4.01, "Rh": 0.47}, "net_spin_moment_μB_per_formula_unit": 9.41}, "list_of_orders": [{"order": "parallel spins", "energy_meV_per_magnetic_atom": 0}, {"order": "spins opposed in half of the Mn1–Mn2 pairs at 3.09 Å, none of the Mn3–Mn3 pairs at 3.10 Å and none of the Mn1–Mn3 pairs at 3.11 Å", "energy_meV_per_magnetic_atom": 51}, {"order": "spins opposed in none of the Mn1–Mn2 pairs at 3.09 Å, all of the Mn3–Mn3 pairs at 3.10 Å and none of the Mn1–Mn3 pairs at 3.11 Å", "energy_meV_per_magnetic_atom": 54}, {"order": "spins opposed in all of the Mn1–Mn2 pairs at 3.09 Å, none of the Mn3–Mn3 pairs at 3.10 Å and all of the Mn1–Mn3 pairs at 3.11 Å", "energy_meV_per_magnetic_atom": 56}]}, "ground_state": {"method": "r²SCAN", "program": "dft", "energy_above_hull_meV_per_atom": 20}, "notes_on_the_results": {"notes": ["By their coarse meshes of k-points, the list's energies can be several meV off.", "This is the lowest state found from 20 collinear starts. The list's distances and energies, per Mn, are from rougher runs with fewer k-points, on the structure relaxed from parallel spins. With the two compared states relaxed and with the full k-points, the best other state lies 49 meV per Mn higher. The list leaves out further states, from +56 up."]}}